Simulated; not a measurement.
{"formula": "RuSb2", "space_group": "Pnnm", "property": "the gap and the moments in a hybrid functional", "method": {"name": "a hybrid functional, starting from the crystal as relaxed in r²SCAN", "program": "dft", "settings": {"hybrid": "PBE0"}, "run_in": "PBE0", "as_run": ["The DFT code calculated the crystal as relaxed in r²SCAN, with no atom moved, in PBE0, which has 25% exact exchange at every range, with the rest of exchange and correlation from PBE."], "in_general": "Bands and any moments are made self-consistent in the hybrid from the ground state's magnetic order, with atoms held and without spin–orbit coupling. The less a crystal screens, the more exact exchange it needs. In our tests against 125 nonmagnetic solids' measured gaps, HSE06 was mostly nearer where PBE0 gave under 5 eV, which averaged 0.5 too wide. PBE0 was nearer above. Beyond 6.5 eV both fell short. The DFT code gives the levels and the moments, and our own scripts find the band edges among them."}, "notes": ["The DFT code calculated the crystal as relaxed in r²SCAN, with no atom moved, in PBE0, which has 25% exact exchange at every range, with the rest of exchange and correlation from PBE."], "structure": {"cell": {"a": 5.979, "b": 6.714, "c": 3.214}, "sites": [["Ru", "2a", 0, 0, 0], ["Sb", "4g", 0.1825, 0.3588, 0]], "relaxed_in": "r²SCAN", "starting_structure": "a measured one from the Crystallography Open Database"}, "values": {"band_gap_by_PBE0_in_eV": 1.12}, "notes_on_the_results": {"notes": ["Band gap (PBE0): 1.12 eV, indirect, from the zone-boundary point k = (0.5, 0.5, 0.5) to a point near k = (0, 0, 0.28). The least direct gap is 1.52 eV, at a point near k = (0, 0.29, 0.26). r²SCAN's own gap is 0.15 eV, and its least direct gap is 0.60 eV. Here k is in the reciprocal axes of the conventional cell."]}, "run_times": {"this_calculation": ["PBE0 single point (6 atoms, 108 k-points): 24 s on 16 vCPUs (Intel Xeon).", "PBE0 single point with band energies, 3 runs (6 atoms, 108 k-points): from 43 s (bands at 7 k-points) to 2.2 min (bands at 10 k-points) on 16 vCPUs, summing to 4.6 min.", "Together these used 79 vCPU-minutes."]}}